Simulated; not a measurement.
{"formula": "La4Mg7Si6", "space_group": "C2/m", "property": "magnetic moments under pressure", "method": {"name": "r²SCAN, from cells of slightly less and more volume with the shape and atoms relaxed, at 0 K", "program": "dft", "known_error": "In our tests of r²SCAN on three strongly magnetic metals, the net moment's fall with pressure was within 12% of the measured one in two of them, but three times too small in YFe₂, and in 29 crystals whose d ln m/d ln V was 1 or more, another meta-GGA found no magnetic order in half, and typically differed by a factor of two in the rest."}, "caution": "The crystal's structure or ground state is in some doubt; see the notes after the results.", "values": {"log_moment_slope_with_log_volume": 1.51, "hydrostatic_bulk_modulus_GPa": 62.6}, "structure": {"cell": {"a": 16.803, "b": 4.447, "c": 12.591, "beta": 122.2}, "sites": [["La", "4i", 0.1301, 0, 0.3405], ["La", "4i", 0.2334, 0, 0.1111], ["Mg", "2a", 0, 0, 0], ["Mg", "4i", 0.1885, 0, 0.6565], ["Mg", "4i", 0.4416, 0, 0.1073], ["Mg", "4i", 0.4615, 0, 0.3625], ["Si", "4i", 0.1052, 0, 0.8087], ["Si", "4i", 0.352, 0, 0.4702], ["Si", "4i", 0.3808, 0, 0.8526]], "relaxed_in": "r²SCAN", "starting_structure": "a guess, made by putting other elements into another crystal's structure, and relaxing or resizing it with learned potentials"}, "ground_state": {"method": "r²SCAN", "program": "dft", "energy_above_hull_meV_per_atom": 8, "magnetic_order": "ferromagnetic", "kind_of_order_is_decided_in_this_method": false}, "notes_on_the_results": {"notes": ["With 2% less and more volume (steps of 0.02 in ln V), and the shape and atoms relaxed, in the same magnetic order, the pressure changes by +1.30 and −1.20 GPa, which is a bulk modulus of 62.6 GPa. Each 1% of volume changes a by 0.36%, b by 0.29% and c by 0.38%, and the angles too.", "The integral of the spin density's size, which is 0.05 μB per atom, changes by −3.07% when squeezed and by +2.95% when stretched, so d ln m/d ln V is 1.51. The net moment changes by −0.022 and +0.021 μB per formula unit.", "The remaining notes are on the crystal's structure and ground state.", "The magnetic order is undecided, since a rougher run with opposed spins, which are slight within the atomic spheres, ended near or below parallel spins and wasn't followed up. DFT often gives a metal weak moments that the real one lacks, so this one's may not be real."]}, "run_times": {"this_property": ["r²SCAN relaxation in a fixed cell, 7 runs (17 atoms, 240 k-points, spin-polarised): from 55 s (3 steps) to 3.2 min (4 steps) on 16 vCPUs, summing to 15 min."]}}